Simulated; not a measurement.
{"formula": "ScCoPdIn", "space_group": "F-43m", "property": "magnetic moments under pressure", "method": {"name": "r²SCAN, from cells of slightly less and more volume with the shape and atoms relaxed, at 0 K", "program": "dft", "known_error": "In our tests of r²SCAN on three strongly magnetic metals, the net moment's fall with pressure was within 12% of the measured one in two of them, but three times too small in YFe₂, and in 29 crystals whose d ln m/d ln V was 1 or more, another meta-GGA found no magnetic order in half, and typically differed by a factor of two in the rest."}, "notes": ["The remaining notes are on the crystal's structure and ground state.", "r²SCAN puts the magnetic metals Cr, Fe and Co too low in energy beside many of their compounds, so one that has been made can seem unstable, most of all where that element is among its competing phases.", "r²SCAN can give a metal moments that are too large, or that the real one lacks, and can choose the wrong order."], "values": {"log_moment_slope_with_log_volume": 0.75, "hydrostatic_bulk_modulus_GPa": 121}, "structure": {"cell": {"a": 6.421}, "sites": [["Sc", "4a", 0, 0, 0], ["Co", "4c", 0.25, 0.25, 0.25], ["Pd", "4d", 0.75, 0.75, 0.75], ["In", "4b", 0.5, 0.5, 0.5]], "relaxed_in": "r²SCAN", "starting_structure": "a calculated one from the Open Quantum Materials Database"}, "ground_state": {"method": "r²SCAN", "program": "dft", "energy_above_hull_meV_per_atom": 42, "magnetic_order": "antiferromagnetic"}, "notes_on_the_results": {"notes": ["With 2% less and more volume (steps of 0.02 in ln V), and the shape and atoms relaxed, in the same magnetic order, the pressure changes by +2.54 and −2.32 GPa, which is a bulk modulus of 121 GPa.", "The integral of the spin density's size, which is 0.52 μB per atom, changes by −1.54% when squeezed and by +1.47% when stretched, so d ln m/d ln V is 0.75."]}, "run_times": {"this_property": ["r²SCAN relaxation in a fixed cell, 5 runs (8 atoms, 640 k-points, spin-polarised, 1 step): 19 to 31 s each on 16 vCPUs (Intel Xeon), summing to 2.0 min."]}}